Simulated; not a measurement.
{"formula": "BaInCrF6", "space_group": "P3m1", "property": "relaxed structure and formation energy", "method": {"name": "r²SCAN+U (U = 1 eV on Cr)", "program": "dft", "known_error": "On oxides and halides with a U in our tests, it missed measured formation enthalpies by 0.03 eV per atom and volumes by 1% on average. Its competing phases and elements may have used one too. Put on one zero, their energies agreed within 0.13 meV per atom in nine of ten, but about one magnetic run in fifty ended in another state."}, "notes": ["A learned potential took the relaxation's first steps, and DFT finished it. No distortion of lower symmetry was looked for, except any that an order of spins or orbitals brings, so the crystal may be unstable against one.", "The hull is built from a list of measured and predicted phases of these elements, in the same method. Most of those were relaxed by a learned potential and then loosely by DFT, which in a few left the potential's cell as it was.", "The energies of the metals with a U, and of O₂, F₂ and Cl₂, each have a shift that is fitted to measured formation enthalpies.", "In our tests on fluorides of Cr and Co, the method favoured the metal's higher valence by about 0.2 eV per metal atom, which bears on the energy above the hull.", "A label such as F1 counts that element's sites, in the structure's order.", "The formation energy is relative to bcc Ba, tetragonal In, Cr's fitted energy and F₂'s fitted energy.", "Our list of phases has no other structure of this formula, so none was compared.", "In our tests on five chlorides and bromides, the gap in r²SCAN with a U was up to 1.5 eV too narrow. We have tested no fluoride, whose gap may be several eV too narrow.", "r²SCAN+U can choose the wrong magnetic order, or give one to a crystal that really has none."], "caution": "Some of these results are doubtful; see the notes after them.", "values": {"formation_energy_eV_per_atom": -3.187, "energy_above_hull_meV_per_atom": 44, "band_gap_eV": 3.03, "gap_is_direct": false, "least_direct_gap_eV": 3.11, "density_g_per_cm3": 5.18, "volume_Å3_per_atom": 14.88, "magnetic_order": "ferromagnetic", "kind_of_order_is_decided_in_this_method": false, "net_moment_μB_per_formula_unit": 3.0, "dimensions_of_bonding": 3, "is_polar": true, "nearest_neighbours_Å": {"Cr–F": 1.91, "In–F": 2.73, "Ba–F": 2.76}, "neighbours": {"Ba": "12 F (3 at 2.76, 6 at 2.91 and 3 at 2.98 Å) [BaF₁₂ anticuboctahedron]", "In": "12 F (3 at 2.73, 6 at 2.88 and 3 at 3.11 Å) [InF₁₂ anticuboctahedron]", "Cr": "6 F (3 at 1.91 and 3 at 1.92 Å) [CrF₆ octahedron, angles 86 to 96°]", "F1": "1 Cr at 1.91 Å, 2 In at 2.73 and 3.11 Å and 2 Ba at 2.91 Å", "F2": "1 Cr at 1.92 Å, 2 Ba at 2.76 and 2.98 Å and 2 In at 2.88 Å"}, "shortest_distances_of_other_pairs_Å": {"In–Cr": 3.48, "Ba–Cr": 3.64, "Ba–In": 3.97}, "lowest_mixture_of_other_formulas": [{"formula": "BaCrF5", "space_group": "P2_12_12_1", "share_of_atoms": 0.778, "formation_energy_eV_per_atom": -3.615, "structure_is_from": "the Materials Project"}, {"formula": "InF2", "space_group": "C2/c", "share_of_atoms": 0.167, "formation_energy_eV_per_atom": -2.512, "structure_is_from": "Alexandria"}, {"formula": "In", "share_of_atoms": 0.056}], "energy_above_that_mixture_meV_per_atom": 44}, "structure": {"cell": {"a": 5.759, "c": 4.664}, "sites": [["Ba", "1a", 0, 0, 0], ["In", "1b", "1/3", "2/3", 0.4642], ["Cr", "1c", "2/3", "1/3", 0.6825], ["F", "3d", 0.5083, 0.4917, 0.9132], ["F", "3d", 0.8323, 0.1677, 0.4713]], "relaxed_in": "r²SCAN+U (U = 1 eV on Cr)", "before_relaxation": {"source": "a calculated one from the Alexandria database", "space_group": "P3m1", "cell": {"a": 5.864, "c": 4.743}, "sites": [["Ba", "1a", 0, 0, 0], ["In", "1b", "1/3", "2/3", 0.4602], ["Cr", "1c", "2/3", "1/3", 0.6805], ["F", "3d", 0.5081, 0.4919, 0.9117], ["F", "3d", 0.8327, 0.1673, 0.4693]]}}, "notes_on_the_results": {"notes": ["Another state ties with parallel spins, which are shown by convention.", "The lowest orders that were compared lie within 1 meV per magnetic atom of each other, so in this method the crystal would order only below about 10 K, if at all, unless other pairs of spins couple more strongly.", "Through its 12 F, Ba shares faces with 2 Ba, 6 In and 3 Cr, and corners with 6 Ba and 3 Cr. Through its 12 F, In shares faces with 6 Ba, 2 In and 3 Cr, and corners with 6 In and 3 Cr. Through its 6 F, Cr shares faces with 3 Ba and 3 In, and corners with 3 Ba and 3 In.", "The magnetic order is undecided, since the lowest states are too close to rank with confidence.", "The gap depends on the order: in r²SCAN+U and on the same k-points, another state, with opposed spins and no net moment, has a gap that is 0.14 eV wider.", "Occupations of the d shells' natural orbitals, out of 1 for each spin, with U = 1 eV on Cr: Cr, majority 0.98 × 3, 0.25 × 2 and minority 0.20 × 2, 0.09 × 2, 0.08.", "The band gap is indirect, from H to L. Both edges of the gap belong to the majority spin. The least direct gap within one spin lies at H."]}, "run_times": {"relaxation_and_ground_state": ["The learned potential PET-OMat, first guess at the structure, which DFT may not use (9 atoms): 12 s on 4 vCPUs (AMD EPYC).", "r²SCAN+U single point, 8 runs: from 8 s (9 atoms, 80 k-points, light settings) to 32 s (18 atoms, 40 k-points, spin-polarised, light settings) on 4 vCPUs (AMD EPYC), summing to 2.1 min.", "r²SCAN+U single point (18 atoms, 192 k-points, spin-polarised): 31 s on 16 vCPUs (AMD EPYC).", "r²SCAN+U relaxation (9 atoms, 80 k-points, spin-polarised, 7 steps): 23 s on 4 vCPUs (AMD EPYC).", "r²SCAN+U single point with band energies, 2 runs (9 atoms, 384 k-points, spin-polarised): 13 s (bands at 69 k-points) and 15 s (bands at 88 k-points) on 16 vCPUs (AMD EPYC).", "Together these used 27 vCPU-minutes."]}}